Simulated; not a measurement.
{"formula": "LiAcO2", "space_group": "Cmcm", "property": "relaxed structure and formation energy", "method": {"name": "r²SCAN", "program": "dft", "known_error": "On oxides and halides in our tests, it missed measured formation enthalpies by 0.07 eV per atom and volumes by 1% on average."}, "notes": ["A learned potential took the relaxation's first steps, and DFT finished it. No distortion of lower symmetry was looked for, except any that an order of spins or orbitals brings, so the crystal may be unstable against one.", "The values with spin–orbit coupling rest on a further run, with no atom moved. All the others leave it out.", "The hull is built from a list of measured and predicted phases of these elements, in the same method. Most of those were relaxed by a learned potential and then loosely by DFT, which in a few left the potential's cell as it was.", "A label such as O1 counts that element's sites, in the structure's order.", "The formation energy is relative to bcc Li, fcc Ac and O₂ molecules.", "Actinium has no stable isotope, so this crystal is radioactive.", "The gap in r²SCAN is typically 20 to 30% too narrow, by our tests."], "values": {"formation_energy_eV_per_atom": -2.968, "energy_above_hull_meV_per_atom": 25, "cohesive_energy_eV_per_atom": 5.66, "band_gap_eV": 3.21, "gap_is_direct": false, "least_direct_gap_eV": 3.32, "density_g_per_cm3": 8.1, "volume_Å3_per_atom": 13.64, "magnetic_order": "none", "formation_energy_with_spin_orbit_eV_per_atom": -2.965, "band_gap_with_spin_orbit_eV": 3.12, "least_direct_gap_with_spin_orbit_eV": 3.31, "dimensions_of_bonding": 3, "is_polar": false, "nearest_neighbours_Å": {"Li–O": 1.86, "Ac–O": 2.56}, "neighbours": {"Li": "4 O (2 at 1.86 and 2 at 2.08 Å) [LiO₄ tetrahedron, uneven bonds, angles 97 to 116°]", "Ac": "8 O (2 at 2.56, 4 at 2.63 and 2 at 2.95 Å) and 1 Li at 2.94 Å [1 more O at 3.69 Å]", "O1": "2 Li at 1.86 Å (180° apart) and 4 Ac at 2.63 Å", "O2": "2 Li at 2.08 Å (116° apart) and 4 Ac (2 at 2.56 and 2 at 2.95 Å)"}, "shortest_distances_of_other_pairs_Å": {"Li–Li": 3.53, "Ac–Ac": 3.53}, "lowest_mixture_of_other_formulas": [{"formula": "Ac2O3", "space_group": "P-3m1", "share_of_atoms": 0.625, "formation_energy_eV_per_atom": -3.6, "structure_is_from": "the Materials Project"}, {"formula": "Li2O", "space_group": "Fm-3m", "share_of_atoms": 0.375, "formation_energy_eV_per_atom": -1.982, "structure_is_from": "the Materials Project"}], "energy_above_that_mixture_meV_per_atom": 25}, "structure": {"cell": {"a": 3.53, "b": 11.077, "c": 5.58}, "sites": [["Li", "4c", 0, 0.1105, 0.25], ["Ac", "4c", 0, 0.3763, 0.25], ["O", "4a", 0, 0, 0], ["O", "4c", 0, 0.7092, 0.25]], "relaxed_in": "r²SCAN", "before_relaxation": {"source": "a calculated one from the Alexandria database", "space_group": "Cmcm", "cell": {"a": 3.533, "b": 11.172, "c": 5.652}, "sites": [["Li", "4c", 0, 0.1128, 0.25], ["Ac", "4c", 0, 0.3771, 0.25], ["O", "4a", 0, 0, 0], ["O", "4c", 0, 0.7129, 0.25]]}}, "notes_on_the_results": {"notes": ["Through its 4 O, Li shares edges with 7 Ac, and corners with 4 Li (Li–O–Li 116 to 180°) and 2 Ac. Through its 8 O, Ac shares faces with 2 Ac, edges with 7 Li and 6 Ac, and corners with 2 Li and 6 Ac.", "Another structure of this formula, one built by analogy in space group P2_1/c, lies 15 meV per atom above the crystal.", "No moments survive from a start with parallel spins.", "The band gap is indirect, from the zone-boundary point k = (0.5, 0.5, 0) to the zone-boundary point k = (0, 1, 0). The least direct gap lies at the zone-boundary point k = (0, 1, 0). Here k is in the reciprocal axes of the conventional cell."]}, "run_times": {"relaxation_and_ground_state": ["The learned potential PET-MAD, first guess at the structure, which DFT may not use (8 atoms): 10 s on 4 vCPUs (AMD EPYC).", "r²SCAN single point, 3 runs (8 atoms): from 10 s (72 k-points) to 45 s (80 k-points, spin-polarised) on 4 vCPUs (Intel Xeon), summing to 86 s.", "r²SCAN relaxation (8 atoms, 80 k-points, 9 steps): 84 s on 4 vCPUs (Intel Xeon).", "r²SCAN single point with band energies, 2 runs (8 atoms, 80 k-points): 7 s (bands at 15 k-points) and 10 s (bands at 115 k-points) on 4 vCPUs (Intel Xeon).", "r²SCAN+SOC single point with band energies (8 atoms, 72 k-points, bands at 11 k-points): 22 s on 4 vCPUs (Intel Xeon).", "Together these used 15 vCPU-minutes."]}}